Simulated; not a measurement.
{"formula": "Cs2LiPuAt6", "space_group": "Fm-3m", "property": "magnetic ground state among collinear orders", "method": {"name": "r²SCAN+rVV10", "program": "dft", "known_error": "On compounds of Ce, Yb and the actinides in our tests, it told rightly whether a magnet has a net moment or is an antiferromagnet in 29 of 41, and gave moments to 30 of 43 that have no magnetic order."}, "notes": ["The moments are spins alone, and a site's is that within a sphere whose radius is about 0.4 of its atom's shortest bond.", "The values with spin–orbit coupling rest on a further run, with no atom moved and the spins started along c. All the others leave it out. A small change in an actinide's spin doesn't show that the coupling matters little.", "The polarisation is averaged over about 0.1 eV.", "Nearly all the compounds of At from which the hull is built are copies of like elements' compounds, so a missing competing phase is likelier than usual.", "Spin–orbit coupling, left out unless a result names it, is strong in At. In our r²SCAN tests it raised four astatides' formation energies by 0.2 eV per At atom, lowered KAtF₄'s by as much, and narrowed the astatides' gaps by up to 0.9 eV.", "A partly filled 5f shell has several states in r²SCAN, and a calculation can end in one that is up to 0.1 eV per atom above the lowest, with another gap and another ranking of the magnetic orders. In our tests, r²SCAN's volumes for metals with moments on plutonium ran from 6% too small to 10% too large.", "The moments on plutonium are the spins alone, without the orbital moment, which opposes the spin and is usually as large or larger. The real moments on plutonium, and their order, may be quite different, and in many such metals they vanish. With five 5f electrons plutonium's real moment is about 1 μB at most, and with six it is zero, so a larger spin here doesn't mean a larger real moment.", "The ground state's two gaps alone don't show whether spin–orbit coupling has inverted the bands.", "r²SCAN+rVV10 can give a metal moments that are too large, or that the real one lacks, and can choose the wrong order."], "caution": "Some of these results are doubtful; see the notes after them.", "structure": {"cell": {"a": 12.3}, "sites": [["Cs", "8c", 0.25, 0.25, 0.25], ["Li", "4a", 0, 0, 0], ["Pu", "4b", 0.5, 0.5, 0.5], ["At", "24e", 0.2439, 0, 0]], "relaxed_in": "r²SCAN+rVV10", "starting_structure": "a guess, made by putting other elements into another crystal's structure, with its cell estimated from like compounds, by learned potentials and a fit to DFT's volumes"}, "values": {"magnetic_order": "ferromagnetic", "kind_of_order_is_decided_in_this_method": false, "net_moment_μB_per_formula_unit": 5.0, "magnetisation_T": 0.13, "site_moments_μB": {"Pu": 4.97}, "spin_polarisation_at_fermi_level_percent": 100, "whole_band_gap_of_the_insulating_spin_eV": 3.02, "with_spin_orbit": {"sizes_of_spin_moments_μB": {"Pu": 4.84}, "net_spin_moment_μB_per_formula_unit": 4.93}, "without_it_on_the_same_k_points": {"sizes_of_spin_moments_μB": {"Pu": 4.97}, "net_spin_moment_μB_per_formula_unit": 5.0}, "list_of_orders_from_another_structure_or_filling": [{"order": "spins opposed in half of the Pu–Pu pairs at 8.68 Å", "energy_meV_per_magnetic_atom": -211}, {"order": "spins opposed in 2/3 of the Pu–Pu pairs at 8.68 Å", "energy_meV_per_magnetic_atom": -112}, {"order": "parallel spins", "energy_meV_per_magnetic_atom": 0}]}, "ground_state": {"method": "r²SCAN+rVV10", "program": "dft", "energy_above_hull_meV_per_atom": 37}, "notes_on_the_results": {"notes": ["By their coarse meshes of k-points, the list's energies can be several meV off.", "The magnetic order is undecided, since an order that lay near or below parallel spins in rougher runs has no final run on this structure. The values are for the lowest that has one.", "This is the lowest state found from three collinear starts. The list's distances and energies, per Pu, are from rougher runs with fewer k-points, on the structure to which parallel spins first relaxed. With the two compared states relaxed and with the full k-points, the best other state lies 6.1 meV per Pu higher.", "Parallel spins gain 224 meV per Pu by a distortion that changes the crystal's symmetry, to which an opposed order led. Much of that gain may come from another filling of the f orbitals, and not from the atoms' moves.", "A distortion to a lower symmetry strains the crystal by up to 1.2% and shifts atoms by up to 0.02 Å, which is averaged out in the structure that is given.", "Another order, which lay 112 meV per Pu below parallel spins in the rougher runs, has no final run on this state's structure. So their lead may be smaller.", "The list is from before parallel spins gained 224 meV per Pu, so its differences hold much of that gain, and aren't couplings of the spins.", "It is a half-metal, with its gap in the minority spin. DFT can miss strong correlation in the 5f bands of plutonium, so the real states at the Fermi level may be quite different."]}}